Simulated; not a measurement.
{"formula": "KSi2P3", "space_group": "C2/c", "property": "band gap under pressure", "method": {"name": "r²SCAN, from cells of slightly less and more volume with the shape and atoms relaxed, at 0 K", "program": "dft", "known_error": "In our tests of r²SCAN on nine mostly stiff crystals without moments, the gap's dE/d ln V was on average 1.0 eV from the measured one and its dE/dP 7 meV per GPa, though a soft crystal's error per GPa can be many times that."}, "notes": ["The remaining notes are on the crystal's structure and ground state.", "The gap in r²SCAN is typically 20 to 30% too narrow, by our tests."], "caution": "Some of these results are doubtful; see the notes after them.", "structure": {"cell": {"a": 10.17, "b": 10.169, "c": 21.15, "beta": 96.91}, "sites": [["K", "8f", 0.0791, 0.1877, 0.0678], ["K", "8f", 0.1703, 0.4371, 0.432], ["Si", "4e", 0, 0.0605, 0.25], ["Si", "4e", 0, 0.5643, 0.25], ["Si", "8f", 0.0311, 0.1876, 0.874], ["Si", "8f", 0.2191, 0.4376, 0.6265], ["Si", "8f", 0.2481, 0.1876, 0.75], ["P", "8f", 0.0786, 0.3129, 0.5637], ["P", "8f", 0.1019, 0.4306, 0.185], ["P", "8f", 0.1155, 0.0554, 0.6838], ["P", "8f", 0.1345, 0.1942, 0.3151], ["P", "8f", 0.1487, 0.3197, 0.8162], ["P", "8f", 0.1719, 0.0624, 0.9364]], "relaxed_in": "r²SCAN", "starting_structure": "a measured one from the Crystallography Open Database"}, "values": {"gap_slope_with_pressure_meV_per_GPa": -8.7, "gap_slope_with_log_volume_eV": 0.39, "least_direct_gap_slope_with_log_volume_eV": 0.75, "hydrostatic_bulk_modulus_GPa": 44.7}, "ground_state": {"method": "r²SCAN", "program": "dft", "energy_above_hull_meV_per_atom": 0, "band_gap_eV": 1.23, "magnetic_order": "none"}, "notes_on_the_results": {"notes": ["With 2% less and more volume (steps of 0.02 in ln V), and the shape and atoms relaxed, the pressure changes by +0.94 and −0.84 GPa, which is a bulk modulus of 44.7 GPa. Each 1% of volume changes a by 0.24%, b by 0.24% and c by 0.51%, and the angles too.", "The r²SCAN gap changes by −10 meV when squeezed and by +6 meV when stretched, so dE/d ln V is 0.39 eV and dE/dP is −8.7 meV per GPa.", "The least direct gap changes by −17 meV when squeezed and by +13 meV when stretched, so its dE/d ln V is 0.75 eV and its dE/dP is −16.7 meV per GPa.", "A slope of under 1 eV in the volume is within the method's error, so even its sign is unsure."]}, "run_times": {"this_property": ["r²SCAN relaxation in a fixed cell, 7 runs (48 atoms, 48 k-points): from 15 s (3 steps) to 78 s (5 steps) on 16 vCPUs, summing to 4.3 min.", "r²SCAN single point with band energies, 3 runs (48 atoms, 15 k-points, bands at 28 k-points): 27 to 29 s each on 16 vCPUs (Intel Xeon), summing to 83 s.", "Together these used 90 vCPU-minutes."]}}